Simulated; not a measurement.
{"formula": "Ba2CuTeO6", "space_group": "P-1", "property": "each d shell's own U and V, and the gap and moments with them", "method": {"name": "linear response for U and V, starting from the crystal as relaxed in r²SCAN", "program": "dft", "settings": {"element": "Cu"}, "run_in": "PBEsol+U+V", "as_run": ["The DFT code calculated U and V by linear response in PBEsol, in the ground state's magnetic order and with no atom moved, and repeated that until they were self-consistent."], "by_quantity": ["band gap, spin moment of Cu: PBEsol with its own U and V"], "in_general": "U, the repulsion within a d shell, and V, that with the ligands' p shells, come from their occupations' response to shifted levels, self-consistently in PBEsol, on the ground state's structure and magnetic order. A U belongs to its functional and orbitals, here the 2+ ions'. Gaps missed measured ones by 0.7 eV on average. A 3d oxide's valence top can be falsely O p, as in LiCoO₂. The DFT code calculates the states, their responses and each U and V. Our own scripts take means, gaps and orbitals' shares from its outputs, and the middle of any V that it gives only as a range.", "caveats": ["U and V are calculated, but the orbitals on which they act were chosen here partly for giving gaps nearer to some measured ones, perhaps including this crystal's."]}, "notes": ["The DFT code calculated U and V by linear response in PBEsol, in the ground state's magnetic order and with no atom moved, and repeated that until they were self-consistent."], "values": {"mean_U_by_linear_response_in_eV": 9.36, "mean_V_to_the_ligands_by_linear_response_in_eV": 1.0, "band_gap_by_PBEsol+U+V_in_eV": 2.53, "largest_moment_of_an_atom_by_PBEsol+U+V_in_μB": 0.7, "d_share_of_the_valence-band_top_by_PBEsol+U+V_in_%": 2}, "structure": {"cell": {"a": 5.722, "b": 5.878, "c": 10.138, "alpha": 74.19, "beta": 88.72, "gamma": 61.06}, "sites": [["Ba", "2i", 0.1278, 0.7388, 0.3772], ["Ba", "2i", 0.2929, 0.4345, 0.8517], ["Cu", "2i", 0.3962, 0.1837, 0.2152], ["Te", "1a", 0, 0, 0], ["Te", "1f", 0.5, 0, 0.5], ["O", "2i", 0.1547, 0.6386, 0.1251], ["O", "2i", 0.1622, 0.0957, 0.1268], ["O", "2i", 0.1665, 0.1998, 0.3757], ["O", "2i", 0.328, 0.8826, 0.9105], ["O", "2i", 0.3709, 0.2756, 0.5931], ["O", "2i", 0.3798, 0.7963, 0.6418]], "relaxed_in": "r²SCAN", "starting_structure": "a calculated one from the Open Quantum Materials Database"}, "notes_on_the_results": {"notes": ["U: Cu 9.36 eV. V: Cu–O 1.51 eV at 1.96 Å and 0.05 eV at 2.57 Å, with 0.71 to 1.14 eV at lengths between.", "Raising the d levels of one Cu atom drives electrons out of its shell at 0.0843 per eV with the potential held, and at 0.0482 once the other electrons have responded. U is roughly the difference of those two rates' reciprocals.", "Occupations of the natural d orbitals, out of 1: Cu, 9.24 electrons, majority 0.99 × 5 and minority 0.99 × 4, 0.30.", "Band gap: U and V give 2.53 eV, the same U alone gives 2.41 eV, and plain PBEsol gives 0.54 eV.", "Moments within atomic spheres, with U and V, with the same U alone and with neither, in turn: Cu 0.70, 0.75 and 0.53 μB.", "Within 0.3 eV of the k-mesh's band edges, the valence band is 96% O p, and the conduction band 40% Cu d, 32% O p and 28% other orbitals. Here d is counted on the 2+ ions' orbitals, and the other orbitals are all the rest, such as s bands and the other cations' empty shells. So large a U sinks the filled d levels too far: the top came out mostly O p even in oxides whose real top is a 3d shell's, such as LiCoO₂, so this can't show whether the real top is d or p."]}, "run_times": {"this_calculation": ["PBEsol+U+V self-consistent Hubbard parameters by DFPT with ground states and bands (40 atoms, 3 k-points, 4-point q-mesh, spin-polarised): 20 min on 60 vCPUs (AMD EPYC)."]}}